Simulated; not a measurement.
{"material": "amorphous SiO₂/largely crystalline HfO₂ with an oxide layer of 50% Ti and 50% U", "family": "dipole layers between amorphous silica and largely crystalline hafnia", "design": {"dopant": "U", "codopant": "Ti", "share": 50}, "added_cations_1e14_per_cm2": {"Ti": 3.63, "U": 3.63}, "method": "Learned potentials made this structure. NEP89 quenched the two films, and PET-MAD relaxed them, and then, with every mass set to 25 u, melted the middle of the stack at 5000 K, held it at 3200 K for 4.5 ps, cooled it to 1400 K in 9 ps and then to 100 K, and relaxed it. r²SCAN at 500 eV (PAW, Γ point, dipole correction) then relaxed it for up to 12 steps, towards 0.12 eV/Å. Atoms tagged 0 stayed where the potentials put them, and those tagged 2 moved as one body. The undoped stacks' and crystalline oxides' values were calculated beforehand in the DFT code, with the same PAW files. A threshold shift is the vacuum step of a blank, which is the same stack with a layer of HfO₂, less this stack's.", "check_against_measurements": "This method missed its check: for six elements, differences between mean shifts were 0.32 V off, where 0.25 was allowed and predicting no change gives 0.44. That supports a large change's direction, and not its size. The other quantities are unchecked. Measured with Ti alone, in other stacks: about +0.25 V for 1 nm of its oxide (Maeng et al., Applied Physics Letters 96, 082905, 2010). No measured shift was compared for U.", "limits": "There is no silicon channel, gate metal or fixed charge, and the layer was put at the interface by hand. The potentials have no explicit long-range electrostatics. PET-MAD's energies favour large dipoles more than r²SCAN's do, so it probably exaggerates differences between layers. The slab's free faces can set its gap. The melt's height is fixed by an assumed volume for each oxide, which the added thickness mostly repeats.", "note": "This is one small glass. Its step scatters from glass to glass by 0.6 to 1.2 V, depending on the layer, so only the mean of many is a prediction. A state's shares are as the DFT code divides it among the atoms, and another division would give other shares.", "zero_of_the_shifts": "The blank only adds HfO₂ to HfO₂, which should shift nothing, yet its vacuum step lies 0.26 ± 0.05 V from that of the stack with no layer, for an unknown cause. So the zero of these shifts is unsure by about that much, and those from the blank were mostly more negative than the measured ones. This layer's mean shift is negative from the blank and positive from the stack with no layer, so the calculation doesn't show which way it moves a threshold.", "threshold_shift_of_all_cells_V": {"mean": -0.193, "standard_error": 0.068, "cells": 116, "mean_from_the_stack_with_no_layer": 0.072}, "r2SCAN": {"vacuum_step_hafnia_less_silica_eV": -0.854, "slab_gap_eV": 1.392, "highest_filled_state_shares": {"O": 0.95, "Si": 0.0, "Hf": 0.04, "U": 0.0, "Ti": 0.0}, "lowest_empty_state_shares": {"O": 0.1, "Si": 0.0, "Hf": 0.0, "U": 0.89, "Ti": 0.0}, "threshold_shift_V": -0.376, "largest_force_left_eV_per_angstrom": 0.091, "dopants": {"Ti": {"effective_coordination_number": 4.35, "oxygen_bond_angstrom": 1.859, "share_of_its_oxygens_on_Si": 0.35, "share_of_its_oxygens_on_Hf": 0.53}, "U": {"effective_coordination_number": 3.53, "oxygen_bond_angstrom": 1.931, "share_of_its_oxygens_on_Si": 0.0, "share_of_its_oxygens_on_Hf": 0.64}}, "Si_O_Si_bridges": 43, "oxygens_on_one_Si": 10, "O_O_bonds": 0}, "structure_from_the_learned_potentials": {"cell_angstrom": [10.5, 10.5, 30.0], "elements": "O Si O O Si Si O O O O O Si O Si O Si O O Si O O O O Si Si O Si O Si O Si O O O Si Si O O Si O O O Si O Si O Si Si Si O O O Si Si O O O Si O O O O O O O Si O O O O O O O O O Hf Hf O O O O O O O O Hf O O O O O O O Hf O O O O O O Hf Hf O O O O Hf O Hf Hf O O O Hf Hf O O O O Hf O O O Hf O Hf O O O Hf Hf Hf O Hf O Hf O Hf Hf Hf Hf O O Hf O O U O O O O O O O Ti O O U O O O Ti O O U O O U O Ti Ti O", "tags": "1000001100100110001011011011110010101011100100010011000011100010000010102122111222221221122212122111122111111221111212211121222222222211112211111111111111111111111111111111", "positions_angstrom": [[8.486, 9.184, 9.804], [5.124, 1.172, 6.409], [5.323, 3.706, 8.747], [8.865, 1.651, 6.112], [7.66, 2.62, 6.631], [10.136, 1.412, 7.082], [8.048, 5.684, 17.345], [4.203, 0.321, 10.497], [8.237, 4.099, 6.379], [4.528, 6.225, 8.753], [2.118, 7.384, 11.763], [8.641, 9.618, 8.239], [7.549, 8.554, 5.388], [3.592, 2.15, 13.285], [0.825, 3.622, 15.367], [0.167, 6.698, 8.773], [8.772, 8.165, 7.537], [3.753, 8.69, 9.214], [3.029, 10.052, 9.649], [9.89, 0.076, 7.961], [9.095, 4.199, 10.042], [4.925, 1.357, 12.851], [0.75, 8.021, 7.977], [2.265, 6.168, 12.808], [1.542, 8.866, 12.087], [2.434, 0.303, 8.273], [7.55, 8.074, 10.585], [7.777, 6.482, 10.318], [2.164, 3.623, 11.076], [3.229, 4.226, 10.046], [5.025, 7.752, 8.798], [9.002, 6.321, 5.569], [5.977, 2.134, 10.519], [10.246, 2.674, 8.111], [8.213, 1.204, 12.045], [6.013, 2.256, 8.944], [6.921, 0.247, 11.637], [3.163, 4.462, 7.35], [9.894, 2.825, 9.778], [1.811, 4.803, 12.105], [3.798, 6.253, 13.398], [3.552, 1.296, 6.029], [1.809, 5.321, 7.048], [0.587, 3.333, 17.973], [9.44, 5.14, 6.597], [1.423, 5.681, 8.601], [2.34, 0.419, 6.663], [9.086, 5.645, 10.748], [8.935, 7.883, 5.929], [7.305, 10.165, 7.515], [1.816, 9.752, 10.73], [7.728, 2.432, 13.04], [4.047, 4.688, 8.742], [1.264, 8.144, 6.428], [5.156, 1.198, 8.047], [0.493, 4.634, 6.327], [6.077, 8.207, 9.942], [5.431, 0.874, 11.393], [9.079, 1.702, 10.712], [9.471, 5.82, 8.075], [0.996, 1.225, 6.258], [10.416, 8.448, 5.524], [1.291, 6.324, 14.098], [2.024, 6.709, 6.181], [6.22, 2.295, 5.919], [6.49, 9.203, 6.466], [7.465, 2.416, 8.235], [5.609, 8.139, 7.322], [10.283, 6.705, 10.325], [2.268, 9.375, 6.141], [0.873, 2.983, 10.386], [5.518, 10.246, 5.732], [4.5, 5.126, 24.562], [9.428, 9.34, 15.839], [6.984, 10.375, 22.795], [8.459, 3.375, 24.182], [4.536, 0.002, 20.357], [5.872, 1.642, 20.933], [8.32, 3.394, 18.54], [1.734, 3.372, 22.796], [4.502, 8.624, 24.559], [6.981, 3.376, 22.799], [9.706, 3.384, 22.594], [4.502, 1.625, 24.559], [2.822, 3.944, 19.662], [5.869, 5.126, 23.089], [4.459, 10.377, 22.602], [6.404, 5.866, 13.628], [9.701, 7.697, 18.648], [1.734, 6.872, 22.798], [2.06, 1.62, 24.609], [9.754, 1.627, 24.548], [6.197, 3.756, 15.44], [0.621, 5.122, 23.081], [2.816, 1.359, 14.444], [7.314, 8.626, 24.61], [2.059, 5.12, 24.611], [3.341, 1.512, 20.349], [2.74, 6.439, 19.908], [5.627, 0.329, 18.59], [2.531, 9.924, 15.264], [0.624, 8.621, 23.079], [4.456, 6.877, 22.604], [5.501, 6.506, 18.622], [5.682, 8.577, 20.921], [8.116, 5.996, 20.283], [9.41, 4.117, 16.948], [0.408, 5.103, 20.778], [4.835, 5.05, 14.868], [0.624, 1.621, 23.078], [7.315, 1.624, 24.609], [1.312, 0.766, 16.236], [3.445, 9.008, 19.709], [7.136, 1.703, 19.156], [4.466, 3.23, 20.474], [2.06, 8.623, 24.61], [0.202, 8.614, 20.988], [6.983, 6.875, 22.8], [1.737, 10.373, 22.793], [1.034, 3.39, 19.938], [1.986, 8.136, 16.075], [6.942, 9.17, 14.589], [9.752, 5.128, 24.555], [8.974, 7.472, 16.877], [9.754, 8.624, 24.55], [8.46, 6.873, 24.183], [4.454, 3.38, 22.604], [9.707, 6.876, 22.594], [7.312, 5.125, 24.612], [3.205, 3.371, 24.188], [8.46, 10.374, 24.18], [5.871, 1.624, 23.088], [9.71, 10.376, 22.594], [3.206, 10.371, 24.186], [8.327, 0.712, 20.32], [6.879, 5.141, 19.04], [0.578, 1.678, 20.923], [9.868, 6.805, 20.432], [3.206, 6.871, 24.188], [5.872, 8.626, 23.087], [10.105, 10.492, 20.429], [8.623, 4.393, 14.967], [7.968, 0.553, 17.635], [9.876, 0.501, 16.796], [5.204, 7.067, 15.506], [3.082, 5.156, 16.1], [6.432, 10.063, 16.564], [6.477, 1.209, 15.555], [0.047, 5.971, 16.664], [9.002, 0.232, 13.096], [9.013, 2.25, 16.028], [5.48, 5.121, 20.889], [4.998, 8.906, 12.361], [7.794, 8.23, 12.207], [1.654, 6.395, 15.85], [4.472, 9.638, 15.522], [5.81, 3.355, 18.976], [4.351, 7.184, 20.234], [2.776, 2.395, 11.925], [3.66, 2.26, 17.071], [7.1, 8.404, 17.26], [7.538, 2.695, 14.854], [0.054, 0.128, 18.546], [3.795, 3.551, 14.066], [5.29, 8.041, 13.892], [2.361, 9.403, 13.392], [8.821, 7.219, 14.656], [2.262, 2.898, 16.191], [9.174, 5.432, 12.333], [8.221, 5.737, 13.824], [8.93, 8.949, 13.524], [0.008, 8.703, 12.648]]}, "structure_after_r2SCAN": {"cell_angstrom": [10.5, 10.5, 30.0], "elements": "O Si O O Si Si O O O O O Si O Si O Si O O Si O O O O Si Si O Si O Si O Si O O O Si Si O O Si O O O Si O Si O Si Si Si O O O Si Si O O O Si O O O O O O O Si O O O O O O O O O Hf Hf O O O O O O O O Hf O O O O O O O Hf O O O O O O Hf Hf O O O O Hf O Hf Hf O O O Hf Hf O O O O Hf O O O Hf O Hf O O O Hf Hf Hf O Hf O Hf O Hf Hf Hf Hf O O Hf O O U O O O O O O O Ti O O U O O O Ti O O U O O U O Ti Ti O", "tags": "1000001100100110001011011011110010101011100100010011000011100010000010102122111222221221122212122111122111111221111212211121222222222211112211111111111111111111111111111111", "positions_angstrom": [[8.498, 9.169, 9.8], [5.124, 1.172, 6.409], [5.323, 3.706, 8.747], [8.865, 1.651, 6.112], [7.66, 2.62, 6.631], [10.136, 1.412, 7.082], [8.195, 5.738, 17.147], [4.234, 0.327, 10.461], [8.237, 4.099, 6.379], [4.528, 6.225, 8.753], [2.138, 7.376, 11.646], [8.641, 9.618, 8.239], [7.549, 8.554, 5.388], [3.661, 2.156, 13.189], [0.904, 3.643, 15.188], [0.167, 6.698, 8.773], [8.772, 8.165, 7.537], [3.753, 8.69, 9.214], [3.049, 10.063, 9.633], [9.89, 0.076, 7.961], [9.065, 4.182, 9.994], [4.994, 1.35, 12.805], [0.75, 8.021, 7.977], [2.329, 6.199, 12.732], [1.587, 8.853, 12.028], [2.434, 0.303, 8.273], [7.556, 8.068, 10.582], [7.769, 6.472, 10.307], [2.172, 3.64, 11.065], [3.226, 4.266, 10.045], [5.025, 7.752, 8.798], [9.002, 6.321, 5.569], [6.002, 2.135, 10.514], [10.246, 2.674, 8.111], [8.251, 1.197, 11.968], [6.013, 2.256, 8.944], [6.974, 0.224, 11.557], [3.163, 4.462, 7.35], [9.904, 2.828, 9.757], [1.842, 4.797, 12.129], [3.888, 6.274, 13.247], [3.552, 1.296, 6.029], [1.809, 5.321, 7.048], [0.768, 3.428, 17.799], [9.44, 5.14, 6.597], [1.423, 5.681, 8.601], [2.34, 0.419, 6.663], [9.082, 5.628, 10.695], [8.935, 7.883, 5.929], [7.305, 10.165, 7.515], [1.838, 9.788, 10.713], [7.769, 2.464, 12.905], [4.047, 4.688, 8.742], [1.264, 8.144, 6.428], [5.156, 1.198, 8.047], [0.493, 4.634, 6.327], [6.082, 8.198, 9.938], [5.478, 0.842, 11.352], [9.116, 1.667, 10.64], [9.471, 5.82, 8.075], [0.996, 1.225, 6.258], [10.416, 8.448, 5.524], [1.418, 6.448, 14.046], [2.024, 6.709, 6.181], [6.22, 2.295, 5.919], [6.49, 9.203, 6.466], [7.465, 2.416, 8.235], [5.609, 8.139, 7.322], [10.272, 6.71, 10.314], [2.268, 9.375, 6.141], [0.867, 3.03, 10.386], [5.518, 10.246, 5.732], [4.726, 5.283, 24.314], [9.588, 9.362, 15.547], [7.21, 10.532, 22.547], [8.685, 3.533, 23.934], [4.669, 0.156, 20.168], [6.058, 1.776, 20.679], [8.504, 3.451, 18.36], [1.96, 3.529, 22.548], [4.728, 8.781, 24.311], [7.207, 3.534, 22.551], [9.933, 3.541, 22.346], [4.728, 1.782, 24.311], [3.037, 4.085, 19.395], [6.095, 5.283, 22.841], [4.686, 10.534, 22.354], [6.442, 5.901, 13.501], [9.904, 7.804, 18.417], [1.96, 7.029, 22.55], [2.286, 1.777, 24.361], [9.98, 1.784, 24.3], [6.288, 3.801, 15.311], [0.847, 5.28, 22.833], [2.858, 1.355, 14.312], [7.54, 8.784, 24.362], [2.285, 5.277, 24.363], [3.502, 1.68, 20.18], [2.97, 6.598, 19.526], [5.73, 0.451, 18.359], [2.602, 9.957, 15.174], [0.85, 8.778, 22.831], [4.682, 7.035, 22.356], [5.735, 6.647, 18.427], [5.857, 8.749, 20.667], [8.374, 6.068, 20.058], [9.562, 4.166, 16.765], [0.669, 5.265, 20.543], [4.911, 5.066, 14.741], [0.85, 1.779, 22.83], [7.541, 1.782, 24.361], [1.392, 0.827, 16.095], [3.594, 9.145, 19.515], [7.309, 1.808, 18.938], [4.66, 3.388, 20.237], [2.286, 8.78, 24.362], [0.426, 8.762, 20.738], [7.209, 7.032, 22.552], [1.963, 10.53, 22.545], [1.267, 3.53, 19.752], [2.096, 8.204, 16.064], [6.998, 9.223, 14.527], [9.979, 5.285, 24.307], [9.106, 7.504, 16.706], [9.98, 8.781, 24.302], [8.686, 7.031, 23.935], [4.68, 3.538, 22.356], [9.933, 7.033, 22.346], [7.538, 5.282, 24.364], [3.431, 3.528, 23.94], [8.687, 10.531, 23.932], [6.098, 1.782, 22.84], [9.936, 10.533, 22.346], [3.433, 10.528, 23.937], [8.497, 0.818, 20.084], [7.067, 5.243, 18.867], [0.772, 1.802, 20.667], [10.098, 6.942, 20.207], [3.432, 7.028, 23.94], [6.098, 8.783, 22.839], [10.288, 10.626, 20.206], [8.71, 4.419, 14.834], [8.053, 0.572, 17.413], [9.956, 0.524, 16.564], [5.253, 7.101, 15.369], [3.204, 5.185, 15.99], [6.466, 10.107, 16.45], [6.6, 1.24, 15.385], [0.184, 6.001, 16.517], [9.04, 0.259, 13.041], [9.124, 2.288, 15.862], [5.704, 5.258, 20.64], [5.036, 9.007, 12.286], [7.787, 8.221, 12.204], [1.804, 6.464, 15.796], [4.551, 9.658, 15.378], [5.98, 3.47, 18.721], [4.541, 7.339, 19.993], [2.829, 2.392, 11.843], [3.739, 2.278, 16.895], [7.293, 8.482, 17.097], [7.627, 2.725, 14.721], [0.135, 0.169, 18.298], [3.868, 3.552, 13.977], [5.374, 8.069, 13.76], [2.436, 9.318, 13.343], [8.883, 7.22, 14.539], [2.336, 2.939, 16.041], [9.238, 5.387, 12.266], [8.26, 5.754, 13.714], [9.012, 8.978, 13.503], [0.053, 8.728, 12.577]]}, "run_times": ["melt and quench of 2 cells with the learned potential PET-MAD, 64 runs (172 atoms): 2,239 to 7,518 s each on 4 vCPUs (AMD EPYC, Intel Xeon).", "r²SCAN relaxation, 127 runs (172 atoms): 419 to 7,161 s each on 16 vCPUs (AMD EPYC, Intel Xeon).", "HSE06 single point, 3 runs (172 atoms): 728 to 854 s each on 16 vCPUs (AMD EPYC)."]}